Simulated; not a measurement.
{"formula": "ZnGeAs2", "space_group": "I-42d", "property": "relaxed structure and ground state", "method": {"name": "rev-vdW-DF2", "program": "VASP 6.6.1", "in_general": "The crystal is relaxed with density functional theory in VASP, a plane-wave PAW code, using rev-vdW-DF2, a nonlocal van der Waals functional, with spin. DFT starts from a learned potential's guess (PET-MAD or PET-OMat) where that lies near the starting structure, and from the starting structure too where the guess goes far. A few collinear magnetic orders are tried wherever a moment survives, and the relaxation keeps the starting symmetry unless such an order lowers it. All this is at 0 K, for perfectly ordered crystals, without zero-point energy, spin–orbit coupling or a Hubbard U. VASP gives the energies, forces and stresses, and our own optimiser moves the atoms and the cell, with the stress corrected for the finite cutoff."}, "values": {"volume_Å3_per_atom": 23.04, "density_g_per_cm3": 5.19, "formation_energy_eV_per_atom": -0.152, "band_gap_eV": 0.0, "magnetic_order": "none"}, "structure": {"cell": {"a": 5.713, "c": 11.293}, "sites": [["Zn", "4a", 0, 0, 0], ["Ge", "4b", 0, 0, 0.5], ["As", "8d", 0.2494, 0.25, 0.125]], "relaxed_in": "rev-vdW-DF2", "starting_structure": "a measured one from the Crystallography Open Database", "before_relaxation": {"space_group": "I-42d", "cell": {"a": 5.67, "c": 11.15}, "sites": [["Zn", "4a", 0, 0, 0], ["Ge", "4b", 0, 0, 0.5], ["As", "8d", 0.264, 0.25, 0.125]]}}, "measured": ["Measured at an unlisted temperature: a = 5.670 Å and c = 11.150 Å (Pfister, Acta Crystallographica 11, 221, 1958; COD 2310650). The relaxed volume is 2.8% larger. In the measured cell, the relaxed fractional coordinates put every atom within 0.09 Å of its measured place."], "notes_on_the_results": {"notes": ["Relaxed ZnGeAs₂: space group I-42d, 8 atoms in the primitive cell, 23.04 Å³ per atom, 5.19 g/cm³", "Neighbours: Zn has 4 As at 2.46 Å [ZnAs₄ tetrahedron]. Ge has 4 As at 2.47 Å [GeAs₄ tetrahedron]. As has 2 Zn at 2.46 Å and 2 Ge at 2.47 Å.", "Formation energy: −0.152 eV per atom, from hcp Zn (space group P6_3/mmc), Ge (space group Fd-3m) and grey As (space group R-3m).", "Magnetism: no moments survive from a start with parallel spins.", "Band gap (rev-vdW-DF2): none, or under 0.05 eV, as the valence and conduction bands touch or nearly do. They are at most 0.01 eV apart, and the search goes no further. The density of states at the Fermi level, averaged over about 0.1 eV, is under 0.02 per eV per atom."]}, "run_times": {"this_calculation": ["VASP, rev-vdW-DF2 single point, 2 runs (8 atoms): 43 s (32 k-points, spin-polarised, light settings) and 83 s (245 k-points) on 16 vCPUs (AMD EPYC).", "The learned potential PET-OMat, finite-difference Hessian to precondition DFT's relaxation (8 atoms): 10 s on 4 vCPUs (AMD EPYC).", "VASP, rev-vdW-DF2 relaxation (8 atoms, 147 k-points, 3 steps): 2.3 min on 16 vCPUs (AMD EPYC).", "VASP, rev-vdW-DF2 single point with band energies (8 atoms, 245 k-points, bands at 258 k-points): 4.1 min on 16 vCPUs (AMD EPYC).", "Together these used 2.3 vCPU-hours."]}}